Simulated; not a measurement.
{"material": "amorphous Si₂N₂O", "defect": "Cl in place of N", "method": "These results are calculated by density functional theory, in the hybrid HSE06 unless a key names another functional. The film is modelled by 6 periodic cells, with no surface, which were chosen from 32 for a low energy, a wide gap and few dangling bonds. First the learned potential PET-MAD-S 1.6 quenched 1 from the melt at about 60 K/ps, with springs to keep hot anions from pairing; learned NEP potentials quenched 5 from the melt at about 4 K/ps and a chosen density, with springs against gas molecules, and the learned PET-MAD-S 1.6 annealed those. r²SCAN then aged each by keeping whichever of over 100 local disturbances lowered it, and r²SCAN+rVV10 relaxed it to zero stress. Plain r²SCAN then relaxed its atoms once more. Each site is a random N atom of a cell. The film only relaxes about the defect, and isn't melted or annealed with it, so an impurity that was there during growth may be bonded otherwise. Our plane-wave PAW DFT code relaxed each charge at fixed volume and spin, first in r²SCAN (500 eV) from distorted starts and from the neighbouring charges' structures, and then in HSE06 (450 eV) from the best of those, at the k-point (¼, ¼, ¼), with Γ too for the band edges. Spin–orbit coupling and zero-point motion are left out. Charged cells have Kumagai and Oba's correction, and vertical levels that of Gake et al., both in our own code, with the film's dielectric constants from perturbation theory in r²SCAN, at Γ in one to three of its cells. A carrier that is trapped away from the defect gets a point charge of its own, even in a neutral cell. Where such a neutral has one pair and no spin, the defect's point charge is shifted by the dipole of the ions' moves. With a distant carrier the correction is rough, and can be off by more than the error stated below.", "known_error": "In our tests, mostly on vacancies, H and main-group guests in oxides and nitrides, a site's thermodynamic level in HSE06 moved by 0.05 eV in VASP at the same structures (root mean square), by 0.2 in a cell four times as large, and by 0.2 with 60% more starts, which moved a mean of six sites by 0.1. Most hardly moved, and a few by 1 eV or more. Those starts moved HSE06's vertical levels by 0.4 eV, and formation energies in both HSE06 and r²SCAN by 0.2, apart from two sites in Si₃N₄. Where we compared them, HSE06's gaps of such cells lay from about 1.5 eV under measured ones (SiO₂ and AlN) to about 1 over (Nb₂O₅), so whether a level near an edge is in a real film's gap isn't settled.", "check_against_measurements": "We found no measured level of an identified defect in an amorphous nitride. In HSE06, eleven vertical levels in amorphous oxides were 0.9 eV from measured absorption, photoemission and detrapping energies (root mean square), which misses our bar of 0.6, though an absorption also has the attraction that these leave out. The error in a change was 1.2 eV, against 2.1 for predicting none. HSE06's thermodynamic levels in two silicate glasses failed against redox potentials in melts: under 80% of pairs were in order, and changes were worse than predicting none. A melt compensates each charge and these cells don't, and the errors follow the defect's charge, by about 1 eV for each unit.", "warnings": ["Some of these results are doubtful; see the notes after them."], "definitions": "A level is the Fermi level at which two relaxed charges are equal in energy, whatever barrier lies between them. A vertical level keeps the atoms of its first charge, and has no attraction between electron and hole. Each method's edges are its own highest filled and lowest empty levels of the same cell with nothing added. They can be tail states, and they and the film's own traps can lie on the miscoordinated atoms that a fast quench leaves. U is the level at which a charge gains an electron less that at which it loses one. It is given only at sites where every carrier is on or beside the defect, so its mean needn't be the difference of the mean levels. A carrier counts as spread if under about half of it lies in a sphere of 15 atoms' volume. So small a cell can't hold a shallow, hydrogen-like state. A state with no unpaired electron is spin-restricted. Each method has its own state of each charge, which is the lowest that it found before any correction, except that one with a spread carrier has to be 0.7 eV lower to count, and one with a carrier trapped elsewhere 0.5 eV. Charges that weren't tried can be lower, as the film itself can trap further carriers. A bond is any contact within 0.45 Å of the covalent radii's sum that no third atom bridges at over 80°. But two cations, or two anions, that have two N or O neighbours in common count as bonded only if they share a filled orbital near the gap. Formation energies have the Fermi level at the method's own valence edge, and exchange atoms with Cl₂ molecules and N₂ molecules. They leave out what the glass itself gained, where undoing the defect shows a gain. An atom's spin or share is that in its Voronoi cell. Where a state lists contacts between the film's cations, two that have an N or O neighbour in common appear only if they share a filled orbital near the gap. A real bond can be missing from that list.", "charges_tried": ["+2", "+1", "0", "−1"], "site": "2 of 6", "place_angstrom": [10.05, 3.63, 3.53], "bonds_of_the_N_that_was_there_in_r2scan": "Si at 1.67, Si at 1.71, Si at 1.74 Å", "the_host_cells_atoms_by_number_of_bonds_in_r2scan": {"N": {"3": 44}, "O": {"2": 21, "3": 1}, "Si": {"4": 43, "5": 1}}, "structure_before_relaxing_made_from_the_r2scan_host": {"lattice_angstrom": [[11.263, -0.016, 0.034], [-0.017, 10.903, 0.056], [0.034, 0.056, 10.665]], "positions_angstrom": {"N1": [6.02, 0.72, 3.54], "N2": [8.65, 7.94, 7.77], "N3": [4.71, 7.51, 4.01], "N4": [7.74, 3.04, 8.18], "N5": [6.32, 3.41, 5.76], "N6": [2.37, 7.29, 5.45], "N7": [6.5, 10.7, 0.97], "N8": [9.62, 5.68, 1.91], "N9": [10.69, 3.6, 8.2], "N10": [6.73, 6.62, 5.93], "N11": [1.25, 10.53, 1.09], "N12": [2.36, 8.03, 0.31], "N13": [1.79, 3.39, 8.07], "N14": [4.74, 6.95, 9.86], "N15": [2.64, 7.97, 8.29], "N16": [6.69, 5.69, 8.48], "N17": [4.61, 8.49, 6.54], "N18": [7.08, 6.24, 0.83], "N19": [3.99, 10.61, 2.2], "N20": [11.16, 1.14, 9.6], "N21": [6.16, 3.87, 10.51], "N22": [0.13, 8.1, 6.72], "N23": [7.45, 0.67, 6.04], "N24": [9.88, 1.01, 4.5], "N25": [3.45, 3.3, 0.99], "N26": [0.91, 2.76, 0.24], "N27": [10.05, 10.53, 7.37], "N28": [9.3, 9.41, 5.38], "N29": [0.41, 9.38, 9.29], "N30": [7.08, 8.58, 10.02], "N31": [9.05, 10.04, 9.87], "N32": [0.37, 3.45, 5.36], "N33": [3.88, 5.75, 7.33], "N34": [4.93, 4.99, 4.56], "N35": [2.87, 6.47, 2.73], "N36": [0.07, 6.18, 4.13], "N37": [4.34, 9.75, 10.13], "N38": [4.14, 2.52, 3.79], "N39": [4.3, 4.11, 8.98], "N40": [4.5, 10.82, 5.25], "N41": [9.05, 2.83, 6.14], "N42": [6.81, 9.15, 4.66], "N43": [0.33, 7.7, 1.61], "O44": [0.87, 5.58, 6.73], "O45": [2.13, 9.99, 6.81], "O46": [8.67, 4.71, 10.08], "O47": [5.34, 8.25, 1.4], "O48": [2.15, 9.01, 3.32], "O49": [10.62, 1.09, 1.84], "O50": [9.45, 7.24, 10.31], "O51": [1.65, 5.37, 0.57], "O52": [4.24, 11.06, 7.78], "O53": [6.55, 0.19, 8.98], "O54": [9.15, 7.69, 3.39], "O55": [7.66, 3.94, 2.01], "O56": [3.64, 3.22, 6.32], "O57": [5.13, 4.85, 2.14], "O58": [8.9, 5.35, 7.1], "O59": [8.79, 10.11, 2.89], "O60": [8.21, 1.54, 2.19], "O61": [2.38, 0.68, 3.57], "O62": [4.5, 1.57, 9.88], "O63": [5.68, 2.27, 1.63], "O64": [7.86, 5.13, 4.17], "O65": [1.39, 3.97, 2.74], "Si66": [9.17, 3.78, 7.54], "Si67": [4.98, 9.83, 1.1], "Si68": [5.76, 7.96, 5.31], "Si69": [3.78, 10.08, 6.59], "Si70": [7.27, 4.25, 9.29], "Si71": [7.35, 10.28, 10.2], "Si72": [10.47, 6.95, 2.75], "Si73": [2.31, 10.43, 2.49], "Si74": [4.16, 0.69, 3.67], "Si75": [7.44, 2.35, 6.53], "Si76": [3.55, 8.22, 9.74], "Si77": [7.74, 6.49, 7.34], "Si78": [1.84, 6.79, 1.35], "Si79": [8.65, 8.37, 9.45], "Si80": [8.77, 5.95, 0.44], "Si81": [2.97, 7.76, 3.92], "Si82": [6.52, 4.7, 1.21], "Si83": [4.6, 3.12, 10.29], "Si84": [6.26, 10.78, 5.0], "Si85": [4.7, 3.4, 5.12], "Si86": [1.82, 3.86, 1.15], "Si87": [3.39, 7.29, 6.86], "Si88": [8.44, 8.99, 4.02], "Si89": [8.8, 4.58, 2.96], "Si90": [10.44, 10.63, 9.03], "Si91": [3.3, 4.08, 7.65], "Si92": [0.54, 2.77, 9.19], "Si93": [6.69, 1.04, 2.08], "Si94": [9.17, 0.13, 5.87], "Si95": [4.92, 0.19, 9.16], "Si96": [4.42, 5.98, 3.3], "Si97": [4.96, 5.7, 8.7], "Si98": [6.57, 5.06, 5.15], "Si99": [0.39, 1.11, 0.57], "Si100": [9.43, 0.71, 2.86], "Si101": [6.05, 7.44, 0.16], "Si102": [0.29, 4.42, 3.88], "Si103": [0.62, 4.0, 6.96], "Si104": [0.92, 8.96, 0.34], "Si105": [0.73, 6.83, 5.68], "Si106": [1.29, 8.92, 7.8], "Si107": [9.85, 8.82, 6.84], "Si108": [4.48, 3.11, 2.29], "Si109": [10.15, 2.64, 4.91], "Cl110": [10.05, 3.63, 3.53]}}, "gap_in_hse06_ev": 4.63, "gap_in_r2scan_ev": 3.67, "levels": [{"charges": "+2/+1", "above_valence_edge_in_hse06_ev": 2.23, "below_conduction_edge_in_hse06_ev": 2.4, "above_valence_edge_in_r2scan_ev": 1.44, "notes_on_hse06": ["Here a carrier lies mainly on the film's atoms beyond the defect's first neighbours at charge +1, in a trap that the film has anyway or that the defect made."]}, {"charges": "+1/0", "above_valence_edge_in_hse06_ev": 1.67, "below_conduction_edge_in_hse06_ev": 2.96, "above_valence_edge_in_r2scan_ev": 1.24, "notes_on_hse06": ["Here a carrier lies mainly on the film's atoms beyond the defect's first neighbours at charge +1, in a trap that the film has anyway or that the defect made."]}, {"charges": "0/−1", "above_valence_edge_in_hse06_ev": 3.8, "below_conduction_edge_in_hse06_ev": 0.83, "notes_on_hse06": ["Here a carrier lies mainly on the film's atoms beyond the defect's first neighbours at charge −1, in a trap that the film has anyway or that the defect made."]}, {"charges": "+2/0", "above_valence_edge_in_hse06_ev": 1.95, "below_conduction_edge_in_hse06_ev": 2.68, "above_valence_edge_in_r2scan_ev": 1.34}], "states_in_hse06": [{"charge": "+2", "unpaired_electrons": 0, "lowest_of_the_charges_tried_at_fermi_levels": "below 1.95 eV", "formation_energy_in_hse06_ev": -0.84, "formation_energy_in_r2scan_ev": 0.33, "correction_included_in_hse06_ev": 1.08, "bonds_of_the_added_Cl": "Si at 2.10, Si at 2.16 Å", "unpaired_electrons_tried_in_either_method": [0], "starts": {"HSE06": 1, "r²SCAN": 10}, "largest_force_ev_per_angstrom": 0.012, "relaxed_positions_of_atoms_that_moved_over_0.15_angstrom": {"N1": [6.14, 0.69, 3.65], "N3": [4.61, 7.31, 4.09], "N5": [6.51, 3.5, 5.59], "N7": [6.42, 10.89, 1.0], "N8": [9.67, 5.77, 1.77], "N9": [10.81, 3.56, 8.07], "N14": [4.8, 7.1, 9.85], "N18": [7.2, 6.33, 0.61], "N19": [3.88, 10.72, 2.35], "N21": [6.32, 3.79, 10.6], "N22": [0.11, 7.96, 6.84], "N25": [3.59, 3.41, 1.12], "N28": [9.3, 9.27, 5.31], "N30": [7.08, 8.73, 10.06], "N31": [9.02, 10.17, 9.8], "N32": [0.82, 2.7, 5.35], "N34": [4.55, 4.45, 3.78], "N35": [2.71, 6.54, 2.74], "N36": [-0.13, 6.79, 4.11], "N37": [4.27, 9.84, 10.24], "N38": [3.79, 2.16, 4.03], "N39": [4.32, 4.2, 9.15], "N40": [4.59, 10.72, 5.35], "N41": [9.21, 2.88, 6.02], "N43": [0.24, 7.8, 1.5], "O44": [0.69, 5.29, 6.27], "O46": [8.78, 4.76, 9.93], "O47": [5.39, 8.39, 1.47], "O48": [2.18, 9.1, 3.47], "O49": [10.52, 0.97, 1.68], "O50": [9.52, 7.36, 10.19], "O51": [1.48, 5.25, 0.83], "O54": [8.87, 7.75, 3.04], "O55": [7.42, 4.27, 2.29], "O56": [3.9, 3.29, 6.41], "O57": [5.1, 5.61, 1.69], "O58": [8.59, 5.24, 6.85], "O59": [8.59, 10.19, 2.92], "O60": [8.22, 1.7, 2.25], "O61": [1.67, 0.76, 3.47], "O63": [5.65, 2.44, 2.02], "O64": [8.44, 5.23, 4.34], "O65": [1.73, 3.34, 2.82], "Si72": [10.4, 7.14, 2.73], "Si74": [4.46, 0.52, 3.77], "Si75": [7.57, 2.33, 6.44], "Si77": [7.61, 6.6, 7.42], "Si80": [8.86, 6.04, 0.28], "Si81": [2.86, 7.7, 4.0], "Si82": [6.47, 4.92, 1.16], "Si83": [4.69, 3.17, 10.42], "Si84": [6.35, 10.68, 5.12], "Si86": [1.91, 3.74, 1.21], "Si89": [8.78, 4.87, 2.84], "Si91": [3.41, 4.11, 7.75], "Si93": [6.7, 1.18, 2.16], "Si94": [9.24, -0.01, 5.79], "Si96": [4.31, 6.0, 3.05], "Si98": [7.39, 5.03, 5.52], "Si102": [1.94, 2.26, 4.02], "Si103": [0.79, 3.8, 6.8], "Si105": [0.62, 6.82, 5.57], "Si108": [4.34, 3.16, 2.61], "Si109": [10.43, 2.39, 4.96], "Cl110": [10.36, 3.51, 3.12]}}, {"charge": "+1", "unpaired_electrons": 1, "carriers": "some trapped elsewhere in the film", "formation_energy_in_hse06_ev": 1.39, "formation_energy_in_r2scan_ev": 1.77, "correction_included_in_hse06_ev": 0.48, "bonds_of_the_added_Cl": "Si at 2.10, Si at 2.16 Å", "atoms_with_most_spin": [{"atom": "Si98", "spin": 0.58, "from_the_added_atom_angstrom": 4.3, "bonds": "O at 1.65, N at 1.73, N at 1.83 Å"}], "other_minima": [{"uncorrected_energy_over_this_in_hse06_ev": 1.37, "unpaired_electrons": 1}, {"uncorrected_energy_over_this_in_hse06_ev": 1.55, "unpaired_electrons": 1}], "unpaired_electrons_tried_in_either_method": [1], "starts": {"HSE06": 3, "r²SCAN": 24}, "largest_force_ev_per_angstrom": 0.023, "relaxed_positions_of_atoms_that_moved_over_0.15_angstrom": {"N3": [4.61, 7.3, 4.13], "N4": [7.82, 3.12, 8.03], "N5": [6.39, 3.47, 5.49], "N7": [6.4, 10.89, 1.0], "N8": [9.65, 5.8, 1.8], "N9": [10.81, 3.47, 8.03], "N18": [7.18, 6.33, 0.64], "N19": [3.86, 10.69, 2.34], "N21": [6.32, 3.79, 10.59], "N22": [0.09, 7.97, 6.83], "N25": [3.57, 3.39, 1.07], "N30": [7.07, 8.72, 10.07], "N32": [0.81, 2.69, 5.34], "N34": [4.35, 4.4, 3.78], "N35": [2.73, 6.56, 2.73], "N36": [-0.13, 6.77, 4.12], "N37": [4.26, 9.83, 10.23], "N38": [3.74, 2.1, 4.0], "N39": [4.36, 4.19, 9.11], "N40": [4.58, 10.72, 5.36], "N41": [9.2, 2.96, 5.97], "N43": [0.24, 7.8, 1.51], "O44": [0.72, 5.28, 6.28], "O48": [2.17, 9.09, 3.49], "O49": [10.5, 0.96, 1.68], "O50": [9.49, 7.34, 10.17], "O51": [1.47, 5.25, 0.85], "O54": [8.87, 7.76, 3.08], "O55": [7.46, 4.27, 2.3], "O56": [3.81, 3.25, 6.4], "O57": [5.11, 5.54, 1.74], "O59": [8.57, 10.2, 2.92], "O60": [8.19, 1.7, 2.24], "O61": [1.62, 0.73, 3.45], "O63": [5.63, 2.46, 2.03], "O64": [8.43, 5.16, 4.44], "O65": [1.72, 3.3, 2.79], "Si66": [9.29, 3.85, 7.46], "Si72": [10.4, 7.15, 2.74], "Si73": [2.15, 10.41, 2.53], "Si74": [4.45, 0.48, 3.76], "Si75": [7.56, 2.45, 6.38], "Si80": [8.84, 6.03, 0.31], "Si81": [2.86, 7.7, 4.01], "Si82": [6.48, 4.9, 1.18], "Si83": [4.7, 3.17, 10.39], "Si84": [6.35, 10.71, 5.13], "Si86": [1.89, 3.73, 1.18], "Si89": [8.79, 4.89, 2.91], "Si93": [6.67, 1.19, 2.15], "Si96": [4.31, 5.98, 3.09], "Si98": [6.86, 5.15, 4.94], "Si102": [1.91, 2.23, 4.01], "Si103": [0.8, 3.78, 6.81], "Si105": [0.61, 6.8, 5.58], "Si108": [4.27, 3.15, 2.58], "Si109": [10.41, 2.43, 4.95], "Cl110": [10.37, 3.51, 3.08]}}, {"charge": "0", "unpaired_electrons": 0, "carriers": "on or beside the defect", "lowest_of_the_charges_tried_at_fermi_levels": "above 1.95 eV and below 3.80 eV", "formation_energy_in_hse06_ev": 3.06, "formation_energy_in_r2scan_ev": 3.01, "bonds_of_the_added_Cl": "Si at 1.97 Å", "shortest_new_or_shortened_unbridged_contacts_between_the_films_cations": ["Si94–Si109 at 2.25 Å"], "unpaired_electrons_tried_in_either_method": [0, 2], "starts": {"HSE06": 1, "r²SCAN": 39}, "largest_force_ev_per_angstrom": 0.018, "relaxed_positions_of_atoms_that_moved_over_0.15_angstrom": {"N1": [6.23, 0.65, 3.61], "N3": [4.61, 7.33, 4.04], "N5": [6.38, 3.48, 5.59], "N7": [6.45, 10.85, 0.99], "N8": [9.63, 5.9, 1.77], "N9": [10.7, 3.54, 7.94], "N10": [6.57, 6.55, 5.98], "N18": [7.18, 6.33, 0.58], "N19": [3.95, 10.71, 2.32], "N20": [11.33, 1.09, 9.31], "N22": [0.13, 7.89, 6.87], "N24": [10.53, 1.49, 3.62], "N25": [3.53, 3.37, 1.14], "N26": [1.0, 2.68, 0.06], "N27": [10.04, 10.23, 7.46], "N32": [0.56, 2.51, 5.43], "N34": [4.55, 4.47, 3.76], "N35": [2.71, 6.51, 2.72], "N36": [-0.14, 7.02, 4.11], "N38": [4.0, 2.16, 3.98], "N39": [4.21, 4.18, 9.14], "N40": [4.61, 10.7, 5.29], "N41": [8.99, 2.84, 5.9], "N43": [0.29, 7.81, 1.47], "O44": [0.69, 5.24, 6.1], "O46": [8.75, 4.75, 9.94], "O49": [10.36, 0.79, 1.12], "O50": [9.51, 7.34, 10.14], "O51": [1.45, 5.23, 0.82], "O54": [8.95, 8.02, 2.92], "O55": [7.59, 4.19, 2.07], "O56": [3.82, 3.28, 6.39], "O57": [5.13, 5.58, 1.68], "O58": [8.49, 5.22, 6.7], "O59": [8.71, 10.48, 3.12], "O60": [8.23, 1.76, 2.02], "O61": [1.78, 0.71, 3.46], "O63": [5.67, 2.43, 1.92], "O64": [7.86, 5.52, 4.08], "O65": [1.43, 3.17, 2.69], "Si66": [9.16, 3.7, 7.35], "Si72": [10.41, 7.25, 2.69], "Si74": [4.52, 0.57, 3.73], "Si77": [7.54, 6.54, 7.39], "Si80": [8.84, 6.05, 0.27], "Si82": [6.49, 4.89, 1.13], "Si84": [6.36, 10.67, 5.09], "Si86": [1.83, 3.68, 1.17], "Si89": [8.76, 4.97, 2.85], "Si92": [0.59, 2.76, 9.01], "Si94": [9.2, -0.03, 6.09], "Si96": [4.32, 5.98, 3.04], "Si98": [7.19, 5.05, 5.44], "Si99": [0.49, 1.02, 0.29], "Si100": [9.5, 0.86, 2.47], "Si102": [0.9, 2.04, 3.75], "Si103": [0.69, 3.74, 6.66], "Si105": [0.64, 6.83, 5.53], "Si107": [9.87, 8.62, 6.81], "Si108": [4.35, 3.13, 2.62], "Si109": [10.2, 1.81, 5.27], "Cl110": [10.31, 4.22, 3.81]}}, {"charge": "−1", "unpaired_electrons": 1, "carriers": "some trapped elsewhere in the film", "lowest_of_the_charges_tried_at_fermi_levels": "above 3.80 eV", "formation_energy_in_hse06_ev": 6.86, "correction_included_in_hse06_ev": 0.1, "bonds_of_the_added_Cl": "Si at 1.97 Å", "shortest_new_or_shortened_unbridged_contacts_between_the_films_cations": ["Si94–Si109 at 2.24 Å"], "atoms_with_most_spin": [{"atom": "Si75", "spin": 0.53, "from_the_added_atom_angstrom": 4.5, "bonds": "N at 1.83, N at 1.88, N at 1.90, N at 1.93 Å"}, {"atom": "N23", "spin": 0.11, "from_the_added_atom_angstrom": 5.1, "bonds": "Si at 1.71, Si at 1.76, Si at 1.88 Å"}], "other_minima": [{"uncorrected_energy_over_this_in_hse06_ev": 0.97, "unpaired_electrons": 1, "carriers": "on or beside the defect"}], "unpaired_electrons_tried_in_either_method": [1], "starts": {"HSE06": 2, "r²SCAN": 35}, "largest_force_ev_per_angstrom": 0.012, "relaxed_positions_of_atoms_that_moved_over_0.15_angstrom": {"N1": [6.25, 0.63, 3.6], "N3": [4.61, 7.32, 4.05], "N5": [6.38, 3.59, 5.53], "N7": [6.45, 10.84, 0.98], "N8": [9.66, 5.87, 1.81], "N9": [10.67, 3.53, 7.92], "N10": [6.56, 6.58, 6.03], "N11": [1.36, 10.53, 0.99], "N18": [7.2, 6.34, 0.66], "N19": [3.95, 10.73, 2.32], "N20": [11.31, 1.08, 9.3], "N22": [0.16, 7.85, 6.89], "N23": [7.53, 0.41, 6.11], "N24": [10.48, 1.54, 3.61], "N25": [3.5, 3.35, 1.15], "N26": [0.97, 2.69, 0.06], "N27": [10.08, 10.18, 7.44], "N28": [9.38, 9.23, 5.35], "N32": [0.5, 2.5, 5.43], "N34": [4.47, 4.45, 3.74], "N35": [2.71, 6.54, 2.72], "N36": [-0.09, 7.01, 4.11], "N38": [4.01, 2.14, 4.0], "N39": [4.21, 4.18, 9.15], "N40": [4.63, 10.65, 5.27], "N41": [8.86, 2.7, 5.97], "N42": [6.84, 9.01, 4.6], "N43": [0.31, 7.81, 1.46], "O44": [0.73, 5.23, 6.09], "O48": [2.23, 9.11, 3.41], "O49": [10.36, 0.76, 1.12], "O50": [9.52, 7.35, 10.19], "O51": [1.47, 5.24, 0.81], "O54": [9.01, 8.04, 2.87], "O55": [7.56, 4.2, 2.16], "O56": [3.79, 3.31, 6.37], "O57": [5.11, 5.6, 1.69], "O58": [8.47, 5.19, 6.68], "O59": [8.72, 10.47, 3.14], "O60": [8.21, 1.75, 1.98], "O61": [1.73, 0.74, 3.42], "O63": [5.64, 2.42, 1.92], "O64": [7.83, 5.69, 4.07], "O65": [1.37, 3.21, 2.69], "Si66": [9.1, 3.63, 7.35], "Si72": [10.45, 7.24, 2.69], "Si74": [4.55, 0.57, 3.74], "Si75": [7.2, 2.2, 6.55], "Si77": [7.56, 6.52, 7.41], "Si80": [8.85, 6.06, 0.33], "Si82": [6.49, 4.9, 1.19], "Si83": [4.63, 3.17, 10.44], "Si84": [6.4, 10.61, 5.07], "Si86": [1.81, 3.69, 1.17], "Si89": [8.73, 5.01, 2.91], "Si92": [0.55, 2.76, 9.0], "Si94": [9.21, -0.11, 6.05], "Si96": [4.3, 5.98, 3.05], "Si98": [7.18, 5.1, 5.42], "Si99": [0.47, 1.01, 0.28], "Si100": [9.48, 0.86, 2.46], "Si102": [0.84, 2.07, 3.75], "Si103": [0.66, 3.73, 6.66], "Si105": [0.67, 6.81, 5.54], "Si107": [9.9, 8.57, 6.82], "Si108": [4.32, 3.11, 2.63], "Si109": [10.13, 1.78, 5.28], "Cl110": [10.2, 4.26, 3.98]}}], "notes_on_the_results": {"warnings": ["In Si₃N₄, in both HSE06 and r²SCAN, a longer search lowered a few sites of defects in place of N by 2 eV or more, as the network rebonded about them, so these formation energies are the least settled."]}}